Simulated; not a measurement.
{"formula": "Li2SrZrO4", "space_group": "I-42m", "property": "refractive index and optical absorption", "method": {"name": "r²SCAN by independent particles, moved to HSE06's gap, without excitons, local fields, phonons or spin–orbit coupling", "program": "dft", "known_error": "In our tests on 54 crystals with direct gaps over 1.2 eV, it missed the refractive index measured below the gap by 3% on average, while Abbe numbers were about a quarter too high, and absorption near the edge was often only half the measured."}, "notes": ["The onsets share the error of HSE06's gap. In our tests on 19 crystals other than halides to which it gave over 6 eV, HSE06 missed the measured gap, mostly an edge of absorption, by 0.65 eV on average, and was usually too narrow.", "Coordinates of k are in the reciprocal axes of the conventional cell.", "The remaining notes are on the crystal's structure and ground state.", "The gap in r²SCAN is typically 20 to 30% too narrow, by our tests."], "structure": {"cell": {"a": 5.437, "c": 6.869}, "sites": [["Li", "4d", 0, 0.5, 0.25], ["Sr", "2a", 0, 0, 0], ["Zr", "2b", 0, 0, 0.5], ["O", "8i", 0.2104, 0.2104, 0.334]], "relaxed_in": "r²SCAN", "starting_structure": "a calculated one from the Alexandria database"}, "values": {"refractive_index_at_long_wavelengths": 1.84, "electronic_permittivity": 3.39, "refractive_index_at_589_nm": 1.87, "refractive_index_at_589_nm_by_polarisation": {"across c": 1.86, "along c": 1.89}, "birefringence_at_long_wavelengths": 0.034, "birefringence_at_589_nm": 0.036, "abbe_number": 44, "onset_of_direct_absorption_at_1_per_μm_eV": 6.69, "onset_above_band_gap_eV": 0.65, "onset_of_direct_absorption_at_10_per_μm_eV": 7.03, "direct_absorption_at_589_nm_per_μm": 0, "efficiency_of_an_ideal_solar_cell_0.5_μm_thick_by_direct_absorption_percent": 0.0}, "ground_state": {"method": "r²SCAN", "program": "dft", "energy_above_hull_meV_per_atom": 76, "magnetic_order": "none"}, "notes_on_the_results": {"notes": ["Every transition is moved up by 1.00 eV, which makes the least direct gap 6.69 eV, as in HSE06. The band gap in HSE06 is 6.04 eV, and without phonons nothing is absorbed between the two.", "The transition across r²SCAN's least direct gap, at a point near k = (0.08, 0, 0.08), is weak: its Kane energy 2|p|²/m is 0.55 eV, as a mean over polarisations (0.21 across c and 1.2 along c). The first transition at that point whose mean Kane energy is 1 eV or more lies 0.29 eV higher.", "The polarisations' onsets lie close together: their spread, from where one reaches 1 per μm to where all do, is 0.01 eV.", "Up to 14 eV, the mean ε₂, smoothed by 0.1 eV, has a peak of 7.9 at 8.5 eV."]}, "run_times": {"this_property": ["HSE06 single point with band energies (8 atoms, 75 k-points, bands at 8 k-points): 11 s on 16 vCPUs (Intel Xeon).", "r²SCAN single point with independent-particle optics (8 atoms, 192 k-points, 48-point k-mesh for the optics, 61 bands, k·p interpolation between the k-points): 26 s on 4 vCPUs (Intel Xeon).", "r²SCAN single point with independent-particle optics (8 atoms, 192 k-points, 1 k-point for the optics, 27 empty bands): 17 s on 4 vCPUs (Intel Xeon).", "Together these used 5.8 vCPU-minutes."]}}